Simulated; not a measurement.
{"formula": "Y6Ge3S14", "space_group": "P3", "property": "Seebeck coefficient against doping and temperature", "of": {"carriers": "holes"}, "method": {"name": "Boltzmann equation at a constant relaxation time, on r²SCAN's bands with spin–orbit coupling", "program": "The DFT code and BoltzTraP2 26.3.1", "known_error": "In our only tests with gaps over 1 eV in r²SCAN, on three oxides and TiCoSb, whose gaps reach 2.2 eV, it fell short of all 14 measured coefficients, typically by a third. Our checks add no k-points between the lines that a note describes, so a value can occasionally be off by several times what they show, above all where many bands cross near an edge, as in a supercell."}, "notes": ["Each mass is that of one parabolic band with as many holes and the same conductivity or Seebeck coefficient.", "The values without an axis are for grains of all orientations side by side.", "While one sign of carrier conducts, the coefficient depends on how the relaxation time changes with energy, and not on its length. The second set of values has scattering in proportion to the density of states, which in doped crystals missed measurements by more, nearly always falling short, and sometimes had the wrong sign.", "The highest power factor is sought among the dopings of 10¹⁷ to 10²¹ per cm³ that give the coefficient the carriers' own sign, and leave the Fermi level within 0.5 eV of the gap.", "Doping only moves the Fermi level in the static crystal's bands, which is crude at 10²¹ per cm³. Phonon drag and polarons are left out, and whether the crystal can be so doped or so heated isn't calculated.", "The remaining notes are on the crystal's structure and ground state.", "The gap in r²SCAN is typically 20 to 30% too narrow, by our tests."], "caution": "Some of these results are doubtful; see the notes after them.", "values": {"net_doping_per_cm3": [1e+18, 1e+19, 1e+20, 1e+21], "seebeck_coefficient_microvolt_per_K": {"300 K": [741, 543, 343, 133], "600 K": [747, 548, 348, 134], "900 K": [698, 544, 344, 127]}, "seebeck_coefficient_with_scattering_by_density_of_states_microvolt_per_K": {"300 K": [792, 594, 395, 190], "600 K": [792, 594, 394, 180], "900 K": [691, 578, 379, 162]}, "seebeck_coefficient_by_axis_microvolt_per_K": {"a": {"300 K": [750, 552, 352, 140], "600 K": [751, 552, 353, 137], "900 K": [734, 547, 347, 129]}, "c": {"300 K": [696, 498, 298, 86], "600 K": [718, 519, 319, 106], "900 K": [455, 522, 325, 110]}}, "conductivity_over_relaxation_time_1e18_per_ohm_m_s": {"300 K": [0.004, 0.04, 0.4, 3.7], "600 K": [0.0032, 0.032, 0.32, 2.9], "900 K": [0.0027, 0.026, 0.26, 2.3]}, "conductivity_over_relaxation_time_by_axis_1e18_per_ohm_m_s": {"a": {"300 K": [0.0049, 0.049, 0.49, 4.8], "600 K": [0.0042, 0.042, 0.42, 3.9], "900 K": [0.0035, 0.035, 0.35, 3.1]}, "c": {"300 K": [0.0021, 0.02, 0.2, 1.5], "600 K": [0.0012, 0.012, 0.12, 0.95], "900 K": [0.001, 0.009, 0.088, 0.71]}}, "undoped_seebeck_coefficient_microvolt_per_K": {"900 K": -669}, "undoped_seebeck_coefficient_with_scattering_by_density_of_states_microvolt_per_K": {"900 K": -755}, "undoped_seebeck_coefficient_by_axis_microvolt_per_K": {"a": {"900 K": -155}, "c": {"900 K": -902}}, "undoped_conductivity_over_relaxation_time_1e18_per_ohm_m_s": {"900 K": 0.0012}, "undoped_conductivity_over_relaxation_time_by_axis_1e18_per_ohm_m_s": {"a": {"900 K": 0.00054}, "c": {"900 K": 0.0024}}, "undoped_carriers_of_each_sign_per_cm3": {"900 K": 6.3e+16}, "fermi_level_below_the_valence_band_top_eV": {"300 K": [-0.18, -0.12, -0.06, 0.02], "600 K": [-0.38, -0.26, -0.14, -0.01], "900 K": [-0.59, -0.41, -0.23, -0.03]}, "conductivity_mass_in_electron_masses": {"300 K": [7.1, 7.1, 7.1, 7.6], "600 K": [8.8, 8.8, 8.9, 9.7], "900 K": [11, 11, 11, 12]}, "seebeck_mass_in_electron_masses": {"300 K": [6.8, 6.8, 6.7, 5.2], "600 K": [3.6, 3.6, 3.5, 2.6], "900 K": [2.3, 2.3, 2.2, 1.6]}, "highest_power_factor_over_relaxation_time_1e10_W_per_m_K2_s": {"300 K": 7.7, "600 K": 6.3, "900 K": 4.9}, "doping_at_that_power_factor_per_cm3": {"300 K": 5e+20, "600 K": 5e+20, "900 K": 5e+20}, "seebeck_coefficient_at_that_power_factor_microvolt_per_K": {"300 K": 192, "600 K": 203, "900 K": 205}, "gap_of_these_bands_eV": 1.5}, "structure": {"cell": {"a": 9.822, "c": 5.906}, "sites": [["Y", "3d", 0.0256, 0.4714, 0], ["Y", "3d", 0.3034, 0.193, 0.5149], ["Ge", "1a", 0, 0, 0.0908], ["Ge", "1b", "1/3", "2/3", 0.5789], ["Ge", "1c", "2/3", "1/3", 0.2234], ["S", "1a", 0, 0, 0.7177], ["S", "1b", "1/3", "2/3", 0.2072], ["S", "3d", 0.0896, 0.2351, 0.2494], ["S", "3d", 0.1889, 0.7569, 0.7404], ["S", "3d", 0.4047, 0.2293, 0.9513], ["S", "3d", 0.515, 0.0786, 0.4466]], "relaxed_in": "r²SCAN", "starting_structure": "a calculated one from the Alexandria database"}, "ground_state": {"method": "r²SCAN", "program": "dft", "energy_above_hull_meV_per_atom": 27, "magnetic_order": "none"}, "notes_on_the_results": {"notes": ["The undoped crystal's own electrons and holes change the coefficient by 10 μV/K or more up to 10¹⁸ per cm³ at 900 K, and the second set's often at heavier doping and lower temperature too. Those values hang on the gap, and on giving electrons and holes the same relaxation time. r²SCAN usually makes a gap too narrow. HSE06 gives these bands a gap of 1.98 eV.", "The holes are so heavy that they may hop rather than move in bands, which the calculation assumes.", "The bands have a gap of 1.50 eV, against a gap of 1.51 eV without spin–orbit coupling.", "Within 0.3 eV of their top, the valence bands have maxima at M (one valley). Valleys with a barrier of under 15 meV between them count as one. Where two bands cross, the interpolation can make the crossing look like a valley.", "The sums count the calculated bands' states within 1.2 eV of the band edges, with BoltzTraP2's limit on the Fermi function's argument (fd._FD_XMAX) set to 60. For the second set, our script finds the mean squared velocity at each energy in bins of 0.005 meV, on up to eight randomly shifted k-meshes.", "BoltzTraP2 interpolated the bands from 532 k-points that symmetry leaves distinct, and misses further points near the edges by about 1 meV. The crystal's lattice planes lie up to 8.5 Å apart, so each k-point near a band edge was put on a line of 16 across the zone, at right angles to those planes. As a check, the sums were repeated with lines of half as many, with other random shifts. That changes the given tables of Seebeck coefficients and conductivities by 1% or less, with a coefficient's size taken as at least 86 μV/K and at most 500.", "The undoped values hang on the gap, and the coefficient above all on the assumption that electrons and holes have the same relaxation time. At 900 K they hold only for a perfect crystal, since a real one's defects can outnumber so few carriers. At 300 and 600 K so few carriers cross the gap that they aren't given."]}, "run_times": {"this_property": ["r²SCAN+SOC single point with band energies, 3 runs (23 atoms, 24 k-points): from 55 s (bands at 8 k-points) to 9.8 min (bands at 109 k-points) on 16 vCPUs (Intel Xeon), summing to 12 min.", "r²SCAN+SOC single point with band energies, 3 runs (23 atoms, 24 k-points): from 3.5 min (bands at 147 k-points) to 9.1 min (bands at 146 k-points) on 16 vCPUs (Intel Xeon), summing to 17 min.", "BoltzTraP2, band interpolation and Boltzmann transport, 2 runs (23 atoms, 20 bands): 14 s (196 irreducible k-points) and 18 s (532 irreducible k-points) on 4 vCPUs (AMD EPYC).", "BoltzTraP2, band interpolation and search for valleys (23 atoms, 20 bands, 99 irreducible k-points): 3 s on 4 vCPUs (Intel Xeon).", "Together these used 7.8 vCPU-hours."]}}